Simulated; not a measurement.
{"formula": "GaAl3", "space_group": "Pmmm", "property": "plasma frequency and Fermi velocity", "method": {"name": "r²SCAN", "program": "The DFT code and BoltzTraP2 26.3.1", "known_error": "In our tests on 28 metals, its plasma frequencies missed the measured ones by 13% in the median and were mostly too high, most of all in the magnets Fe and FeSn, at 1.7 and 2.6 times the measured."}, "notes": ["BoltzTraP2 interpolated the bands from 3372 irreducible k-points. The sums over the Fermi surface are at 300 K, without spin–orbit coupling. The plasma frequency is Drude's, unscreened. All electrons are taken to have one mean free path λ, which isn't calculated. Correlations that make electrons heavier are left out."], "values": {"plasma_frequency_eV": 11.95, "rms_fermi_velocity_1e5_m_per_s": 15.2, "resistivity_times_mean_free_path_1e-16_ohm_m2": 5.48, "lowest_plasma_frequency_eV": 11.59, "highest_plasma_frequency_eV": 12.13, "resistivity_times_mean_free_path_along_best_axis_1e-16_ohm_m2": 5.31, "resistivity_times_mean_free_path_along_worst_axis_1e-16_ohm_m2": 5.73}, "structure": {"cell": {"a": 2.853, "b": 4.014, "c": 5.648}, "sites": [["Ga", "1a", 0, 0, 0], ["Al", "1c", 0, 0, 0.5], ["Al", "2t", 0.5, 0.5, 0.2524]], "relaxed_in": "r²SCAN", "starting_structure": "a calculated one from the Alexandria database"}, "ground_state": {"method": "r²SCAN", "program": "dft", "energy_above_hull_meV_per_atom": 53, "magnetic_order": "none"}, "notes_on_the_results": {"notes": ["The plasma frequency is 12.13 eV along b, 12.12 along c and 11.59 along a, with a root mean square of 11.95. On their own k-mesh, these sums have 0.38 states per eV and atom at the Fermi level.", "The resistivity times λ is 5.31 × 10⁻¹⁶ Ω m² along b, 5.42 along c and 5.73 along a, with a harmonic mean of 5.48."]}, "run_times": {"this_property": ["r²SCAN single point with band energies, 5 runs (4 atoms, 630 k-points): from 7 s (bands at 200 k-points) to 9 s (bands at 320 k-points) on 4 vCPUs (AMD EPYC), summing to 41 s.", "r²SCAN single point with band energies, 2 runs (4 atoms, 630 k-points): 6 s (bands at 1,287 k-points) and 11 s (bands at 3,372 k-points) on 16 vCPUs (AMD EPYC).", "BoltzTraP2, band interpolation and Boltzmann transport, 3 runs (4 atoms, 6 bands): from 10 s (200 irreducible k-points) to 17 s (1,287 irreducible k-points) on 4 vCPUs (AMD EPYC), summing to 37 s.", "BoltzTraP2, band interpolation and Boltzmann transport (4 atoms, 6 bands, 3,372 irreducible k-points): 2.1 min on 32 vCPUs (AMD EPYC).", "Together these used 77 vCPU-minutes."]}}